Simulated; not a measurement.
{"formula": "Ni(SeO3)2", "space_group": "P2_1/c", "property": "electric field gradients and quadrupole couplings", "method": {"name": "r²SCAN+U (U = 2.4 eV on Ni)", "program": "our DFT code", "known_error": "In our tests on 74 crystals, none a known magnet or with a U, 83 quadrupole couplings lay typically 10% from the measured ones, but small ones can be far off, and in four salts with nearly degenerate d orbitals Fe's Mössbauer splittings were mostly 1.6 to 3 times too large."}, "notes": ["The gradients are for atoms at rest. Vzz is the tensor's principal value of largest size. A coupling is the size of eQVzz/h, for the isotope's tabulated quadrupole moment Q (Stone, IAEA, INDC(NDS)-0833, 2021). A site's number counts its element's sites in the structure's order.", "The gradient at Ni is less sure than the known error says. In our repeats of gradients over 0.3 × 10²¹ V/m² that passed our other checks, our DFT code's and VASP's sizes differed by over a quarter at 17 of 48 sites of Ni and 12 of 44 of Ir, against 4% of all others.", "The remaining notes are on the crystal's structure and ground state.", "In a compound of low-spin Fe, Co or Ni without moments, the gap in r²SCAN+U can be too wide as well as too narrow."], "caution": "Some of these results are doubtful; see the notes after them.", "structure": {"cell": {"a": 4.991, "b": 6.59, "c": 8.64, "beta": 124.47}, "sites": [["Ni", "2a", 0, 0, 0], ["Se", "4e", 0.3153, 0.1722, 0.8003], ["O", "4e", 0.1952, 0.0774, 0.2492], ["O", "4e", 0.2761, 0.7251, 0.5799], ["O", "4e", 0.3035, 0.1618, 0.9977]], "relaxed_in": "r²SCAN+U (U = 2.4 eV on Ni)", "starting_structure": "a guess, made by putting other elements into another crystal's structure, and relaxing or resizing it with learned potentials"}, "values": {"sites": {"Ni": {"Vzz_1e21_V_per_m2": -1.19, "asymmetry": 0.96, "isotope": "61Ni", "quadrupole_coupling_size_MHz": 4.66, "highest_NQR_line_MHz": 2.66}, "Se": {"Vzz_1e21_V_per_m2": -34.9, "asymmetry": 0.09}, "O1": {"Vzz_1e21_V_per_m2": -13.9, "asymmetry": 0.97, "isotope": "17O", "quadrupole_coupling_size_MHz": 8.58, "highest_NQR_line_MHz": 2.28}, "O2": {"Vzz_1e21_V_per_m2": -14.3, "asymmetry": 0.9, "Vzz_axis": "at 89° to its shortest bond (to Se)", "isotope": "17O", "quadrupole_coupling_size_MHz": 8.84, "highest_NQR_line_MHz": 2.38}, "O3": {"Vzz_1e21_V_per_m2": 13.8, "asymmetry": 0.96, "Vzz_axis": "at 19° to its shortest bond (to Se)", "isotope": "17O", "quadrupole_coupling_size_MHz": 8.53, "highest_NQR_line_MHz": 2.27}}}, "ground_state": {"method": "r²SCAN+U", "program": "our DFT code", "energy_above_hull_meV_per_atom": 117, "magnetic_order": "none"}, "notes_on_the_results": {"notes": ["By Löwdin's projections, O1's p orbital along the axis of Vzz holds 1.85 electrons, and the two across it 1.51 each on average; O2's p orbital along the axis of Vzz holds 1.85 electrons, and the two across it 1.50 each on average; O3's p orbital along the axis of Vzz holds 1.39 electrons, and the two across it 1.75 each on average. These counts move charge from anions to cations, so they compare only between sites with like neighbours, and to about 0.03 electron. In our tests such counts followed large changes of a gradient, but not always those of about 10%.", "Where the asymmetry is near 1, Vzz's sign and axis say little."]}, "run_times": {"this_property": ["Our DFT code, r²SCAN+U single point with electric field gradients (18 atoms, 160 k-points): 14 s on 16 vCPUs (AMD EPYC).", "Our DFT code, r²SCAN+U single point (18 atoms, 160 k-points): 14 s on 16 vCPUs (AMD EPYC).", "Together these used 7.5 vCPU-minutes."]}}